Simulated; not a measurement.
{"formula": "Mn3(AsO4)(OH)4", "space_group": "Pnma", "property": "a calculation that gave no result", "of": {"calculation": "Bader's analysis"}, "method": {"name": "Bader's analysis, for the crystal as relaxed in r²SCAN+U (U = 1.7 eV on Mn)", "program": "dft"}, "notes": ["The remaining notes are on the crystal's structure and ground state.", "In our tests on oxides of divalent Mn or Ni, the gap in r²SCAN with a U was mostly too narrow, by up to 1.8 eV.", "r²SCAN+U can choose the wrong magnetic order, or give one to a crystal that really has none."], "structure": {"cell": {"a": 9.513, "b": 13.084, "c": 5.371}, "sites": [["Mn", "4a", 0, 0, 0], ["Mn", "8d", 0.0228, 0.1305, 0.4849], ["H", "8d", 0.1762, 0.1357, 0.0505], ["H", "8d", 0.2003, 0.522, 0.6966], ["As", "4c", 0.3489, 0.25, 0.5247], ["O", "4c", 0.1707, 0.25, 0.5546], ["O", "4c", 0.3995, 0.25, 0.2206], ["O", "8d", 0.0901, 0.6441, 0.1708], ["O", "8d", 0.0991, 0.5053, 0.6883], ["O", "8d", 0.143, 0.0821, 0.1592]], "relaxed_in": "r²SCAN+U (U = 1.7 eV on Mn)", "starting_structure": "a measured one from the Crystallography Open Database"}, "ground_state": {"method": "r²SCAN+U", "program": "dft", "energy_above_hull_meV_per_atom": 0, "magnetic_order": "antiferromagnetic"}, "notes_on_the_results": {"notes": ["The DFT code has no result, since this run didn't finish."]}, "run_times": {"this_calculation": ["r²SCAN+U single point with Bader charges, stopped by an error, 2 runs (64 atoms, 60 k-points, spin-polarised): 5.6 to 6.1 min each on 16 vCPUs (AMD EPYC).", "r²SCAN+U single point with Bader charges, stopped by an error (64 atoms, 60 k-points, spin-polarised): 9.7 min on 32 vCPUs (Intel Xeon).", "Together these used 8.3 vCPU-hours."]}}